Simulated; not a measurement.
{"step": "RhCl* + H* → Rh* + HCl*", "face": "Rh(100)", "about": "Part of a network of reactions for the thermal atomic layer deposition of Rh on itself. The slab was cut from the crystal at rev-vdW-DF2's lattice (a = 3.811 Å), and is 7.6 Å thick, with its lowest 60% of atoms held. In rev-vdW-DF2 its surface energy is 14% above that of the lowest face that was tried, (111). In rev-vdW-DF2's tests of this slab with Cl, CO and an adatom, a finer k-mesh than the energies' moved an energy of adsorption by up to 0.01 eV (0.6%), a wider cell (where the site was the same) by 0.007 eV (0.4%), and more held layers by 0.02 eV (1.1%), where the percentages are of those energies' mean size.", "method": "Plane-wave PAW DFT in our DFT code. rev-vdW-DF2 made the structures and vibrations, from starts that learned potentials proposed, and r²SCAN+rVV10, optB88-vdW and RPBE are single points on those structures. optB88-vdW is close kin to rev-vdW-DF2, so their agreement shows little, and RPBE has no dispersion, so it binds large fragments too weakly. A star marks what is adsorbed. Each fragment is alone in its cell on a clean face, where a film that grows is crowded and rough. Energies are electronic, with no zero-point energy unless they say so. The slab is Rh80, with its lowest 48 atoms held, in a cell of 1.16 nm² by 25 Å, with a dipole correction. Its k-mesh is 2×2 shifted for structures and 3×3 for energies, which are extrapolated from a Gaussian smearing of 0.2 eV. Each energy had a search for lower electronic states. rev-vdW-DF2's also tested for a magnet, and the other methods have spin only where it found one. Wavenumbers are with the slab held still, so by the reduced mass the stretch of a bond to one of its atoms is too low, by up to about half where that atom is much the lighter. Reactants and products are each at their lowest found, and apart, from runs that aren't among those timed here. Atoms count as bonded within 1.22 times the sum of their covalent radii plus 0.1 Å, and hollows of different stacking aren't told apart.", "search": "The learned potential PET-MAD began 18 scans and 40 guesses with the bonds half made, and refined the lowest, which it also tried at 24 other places. Another learned potential climbed from 32 copies of the lowest tops. DFT tried 2 of the lowest paths, and a lower one may exist. Moves between sites and conformers are taken to be faster than the step. One calculator jumped between all these structures, which is the likely cause of any warning on its trajectory's energy.", "known_errors": ["Against 15 barriers of small molecules on Ru, Rh, Ir and NiAl, derived from measurements (three are those of functionals that match molecular beams, one of them RPBE), the mean absolute error was 0.41 eV (46% of the mean size) in rev-vdW-DF2, 0.50 (55%) in r²SCAN+rVV10, 0.35 (39%) in optB88-vdW and 0.16 (18%) in RPBE. On average rev-vdW-DF2 put the 7 from the gas 0.56 eV (77%) too low, the 5 splittings on the surface 0.29 eV (31%) too low and the 3 recombinations 0.28 eV (22%) too high. In rev-vdW-DF2, 29 differences between them of over 0.2 eV (0.87 on average) were 58% off, and 86% had the right sign. So rev-vdW-DF2 missed our pass mark (0.2 eV and 25%, with differences under 50% off and 85% right in sign). RPBE met it. Trends between faces are barely tested. No measured case had a halogen, a precursor or a large ligand, or was on Mo or a silicide.", "In all 26 whole reactions that were checked against tabulated enthalpies (of metal halides, carbonyls and RuO₄), all four methods put the way from the gaseous precursor to the film too far uphill, by a mean 1.6 to 1.9 eV a molecule (47% to 57% of the mean size). Their spread doesn't show this error, and how it's shared among the steps is unknown.", "A random 162 steps were searched again on PET-MAD alone, about three times as hard and from another seed. In rev-vdW-DF2 its top was over 0.1 eV lower (about 14% of a typical barrier) in 24, and that much higher in 11. Only 10 of the lower ones were converged saddles that lead to the products, and those were at most 0.5 eV lower.", "As a test of the program alone, VASP made r²SCAN+rVV10 single points on the same structures for 1099 steps of smaller fragments without spin. Its barriers differed from our DFT code's by a mean 0.004 eV (0.6% of their mean size), and by at most 0.03."], "outcome": "On the lowest proposed path DFT found no saddle, and its products relaxed straight back to the reactants. The path may rise further, so the barrier is a lower bound for it. The top is no stationary point: DFT relaxed it with its reacting coordinates held where PET-MAD's path was highest, and with springs on any other bond within the adsorbate that was about to part.", "top_above_the_reactants_eV": {"rev-vdW-DF2": 1.52, "r²SCAN+rVV10": 1.65, "optB88-vdW": 1.48, "RPBE": 1.44, "range": "0.21 eV, 14% of their mean size (0.17 eV without RPBE)"}, "rates": {"about": "By transition-state theory, at kT/h over the highest in free energy of the top and the two sides, with no tunnelling, diffusion or count of equivalent paths. Where two fragments meet, a constant is per site, and is to be multiplied by both coverages. The adsorbate's atoms vibrate harmonically on a rigid slab, with imaginary modes and those under 50 cm⁻¹ raised to that, which understates the entropy of what is loosely bound.", "°C": [200, 300, 400], "forward": {"rev-vdW-DF2_zero_point_change_to_the_top_eV": -0.04, "rev-vdW-DF2_prefactor_over_the_top_at_300_°C_per_s": "1.6e+14", "log10_rate_constant_per_s": {"rev-vdW-DF2": [-1.7, 1.2, 3.2], "r²SCAN+rVV10": [-3.1, 0.0, 2.2], "optB88-vdW": [-1.2, 1.5, 3.5], "RPBE": [-0.8, 1.9, 3.8], "range": [2.3, 1.9, 1.6], "range_without_RPBE": [1.9, 1.5, 1.3]}}}, "in_rev-vdW-DF2": {"apart": {"RhCl*": "Rh to 4 Rh", "H*": "H to 2 Rh", "Rh*": "Rh to 4 Rh"}, "along_the_path": {"before": {"eV_against_the_top_on_the_structures_mesh": -1.46, "parting_Rh1–Cl2_Å": 2.19, "forming_Cl2–H3_Å": 5.07, "bonded": "Rh to 4 Rh; H to 3 Rh"}, "top": {"eV_against_the_top_on_the_structures_mesh": 0.0, "parting_Rh1–Cl2_Å": 3.85, "forming_Cl2–H3_Å": 1.34, "bonded": "Rh to 4 Rh"}}, "at_the_top": {"bonds_to_the_slab_Å": {"Rh1–Rh(s)": [2.53, 2.53, 2.53, 2.54]}, "own_bonds_Å": {"Cl2–H3": 1.34}, "bader_charge_e": -0.09, "bader_charges_e": {"Rh1": 0.02, "Cl2": -0.35, "H3": 0.24}, "work_function_eV": {"clean": 5.37, "with_it": 5.38}, "d_band_centre_of_the_bonded_atoms_when_clean_eV": -1.69, "largest_move_of_a_slab_atom_Å": 0.06, "wavenumbers_cm-1": "72i 51i 7 48 85 111 112 177 2158", "structure_Å": "Rh1 0.00 0.00 1.69; Cl2 2.50 -2.50 3.24; H3 2.34 -2.33 1.91; Rh(s) -1.38 -1.35 0.05; Rh(s) -1.38 1.37 0.05; Rh(s) 1.36 -1.36 0.04; Rh(s) 1.35 1.38 0.05"}}, "notes": ["HCl* has no energy, as it relaxed to Cl* + H*."], "doubts": ["Some of these results are doubtful; see the notes after them."], "notes_on_the_results": {"doubts": ["No minimum was found for HCl on this face, so the barrier leaves out the products. With HCl as a gas they lie 1.84 eV above the reactants in rev-vdW-DF2, and 0.32 eV above this top, so freeing it takes at least that much more."]}, "run_times": ["a search for a fragment's poses with the learned potential PET-MAD (82 atoms): 202 s on 16 vCPUs (AMD EPYC).", "a search for a step's saddles with the learned potential PET-MAD (83 atoms): 2,768 s on 16 vCPUs (Intel Xeon).", "rev-vdW-DF2 search for a saddle and its ends in our DFT code, with the learned potential PET-MAD choosing the steps (83 atoms): 1,464 s on 16 vCPUs (AMD EPYC).", "rev-vdW-DF2 relaxation of a slab in our DFT code (80 atoms): 67 s on 16 vCPUs (Intel Xeon).", "rev-vdW-DF2 single point on a slab in our DFT code, with a search for lower electronic states, 3 runs (80 to 83 atoms): 36 to 509 s each on 16 vCPUs (AMD EPYC).", "r²SCAN+rVV10 single point on a slab in our DFT code, with a search for lower electronic states, 2 runs (80 to 83 atoms): 157 to 263 s each on 16 vCPUs (AMD EPYC, Intel Xeon).", "optB88-vdW single point on a slab in our DFT code, with a search for lower electronic states, 2 runs (80 to 83 atoms): 129 to 165 s each on 16 vCPUs (Intel Xeon).", "RPBE single point on a slab in our DFT code, with a search for lower electronic states, 2 runs (80 to 83 atoms): 92 to 153 s each on 16 vCPUs (Intel Xeon).", "searches for saddles and their ends with a learned potential, and not DFT (83 atoms): 26 s on one shared H100.", "rev-vdW-DF2 force constants of an adsorbate by finite differences in our DFT code (83 atoms): 373 s on 16 vCPUs (AMD EPYC)."]}